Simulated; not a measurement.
{"formula": "Y2Ag3ScS6", "space_group": "C2/m", "property": "phonon spectrum", "method": {"name": "harmonic phonons by finite displacements in r²SCAN", "program": "Our DFT code for the forces and phonopy 4.13 for the interpolation, with our own scripts for the force constants and sums", "known_error": "In our tests of r²SCAN, 11 of 136 crystals with a measured structure had an imaginary mode, and in 7 crystals whose lowest mode was at 20i to 73i cm⁻¹, VASP's lay within 9 cm⁻¹ of it."}, "notes": ["The force constants are from frozen waves at 6 distinct wavevectors, on a superlattice that is at least 7 Å across.", "The LO–TO splitting is from Born charges and ε∞ found by perturbation theory in our DFT code with r²SCAN.", "The optical frequencies at Γ are without the shift of the longitudinal modes.", "The zone's boundary is listed only where a wave doubles the cell.", "The dispersion's lines are in the reciprocal axes of the conventional cell, and run from Γ up to the wave that doubles the primitive cell. A point with * is interpolated, which is least sure for the lowest branches, and can make a real mode imaginary. At ζ = 0 the longitudinal modes have their shift for that direction. On a superlattice under 10 Å across, a low mode with * can be off by half or more, as one was in our test of HfVGe.", "A negative frequency is an imaginary one.", "Wavevectors q are in the reciprocal axes of the conventional cell.", "The remaining notes are on the crystal's structure and ground state.", "r²SCAN puts Cu's and Ag's filled d levels too high, so such a compound's gap is typically 0.6 to 1.1 eV too narrow, and can close."], "caution": "Some of these results are doubtful; see the notes after them.", "values": {"has_imaginary_modes": true, "most_imaginary_frequency_cm-1": -34, "most_imaginary_at": "Γ", "highest_frequency_cm-1": 364, "optical_frequencies_at_gamma_cm-1": [-34, -28, -9, -9, -6, 20, 62, 66, 81, 100, 109, 125, 150, 152, 178, 183, 186, 189, 203, 214, 217, 220, 222, 227, 249, 269, 275, 302, 305, 312, 317, 325, 329], "highest_longitudinal_frequency_at_gamma_cm-1": 364, "frequencies_at_zone_boundary_cm-1": {"q = (1/2, 1/2, 0)": [-32, -25, -17, -13, 11, 14, 64, 75, 86, 93, 97, 112, 122, 129, 147, 163, 189, 189, 196, 201, 204, 213, 214, 223, 232, 240, 240, 255, 258, 265, 290, 295, 309, 309, 320, 324], "q = (1/2, 1/2, 1/2)": [-31, -24, -20, -13, 13, 16, 65, 73, 90, 94, 102, 107, 116, 130, 147, 165, 182, 189, 196, 197, 204, 214, 220, 222, 237, 242, 250, 251, 253, 262, 294, 301, 302, 312, 313, 326], "q = (1, 0, 0)": [-28, -23, -17, 2, 5, 17, 53, 53, 64, 64, 82, 97, 97, 104, 109, 124, 137, 182, 182, 186, 189, 202, 218, 219, 220, 223, 234, 255, 264, 276, 307, 314, 322, 324, 333, 347], "q = (1, 0, 1/2)": [-20, -14, -12, -10, 16, 19, 28, 31, 70, 80, 90, 97, 97, 97, 108, 127, 152, 177, 179, 185, 195, 200, 206, 215, 219, 223, 231, 245, 254, 256, 316, 317, 324, 324, 335, 348], "q = (0, 0, 1/2)": [-20, -16, -13, 5, 9, 24, 33, 34, 54, 58, 75, 84, 88, 102, 102, 147, 168, 176, 178, 189, 193, 200, 220, 222, 222, 226, 255, 256, 285, 287, 309, 309, 315, 324, 327, 331]}, "dispersion_cm-1": {"(ζ, 0, 0)": {"ζ = 0": [-34, -28, -9, -9, -6, 0, 0, 0, 20, 63, 66, 81, 100, 109, 125, 150, 164, 178, 183, 186, 189, 203, 217, 219, 222, 227, 227, 249, 269, 275, 305, 312, 315, 325, 328, 364], "ζ = 1/2*": [-30, -25, -15, -4, -3, 18, 27, 30, 59, 69, 73, 83, 97, 102, 108, 145, 157, 178, 182, 186, 189, 202, 219, 220, 223, 223, 230, 246, 267, 282, 306, 314, 316, 322, 331, 358], "ζ = 1": [-28, -23, -17, 2, 5, 17, 53, 53, 64, 64, 82, 97, 97, 104, 109, 124, 137, 182, 182, 186, 189, 202, 218, 219, 220, 223, 234, 255, 264, 276, 307, 314, 322, 324, 333, 347]}, "(0, ζ, 0)": {"ζ = 0": [-34, -15, -9, -6, -4, 0, 0, 0, 20, 63, 66, 81, 101, 109, 125, 150, 152, 178, 183, 189, 199, 214, 214, 217, 222, 227, 249, 269, 275, 302, 305, 312, 315, 317, 325, 329], "ζ = 1/2*": [-32, -25, -18, -13, 13, 14, 66, 76, 89, 94, 97, 110, 116, 123, 157, 161, 187, 192, 196, 202, 203, 213, 216, 224, 227, 242, 244, 249, 253, 270, 294, 295, 304, 314, 315, 325], "ζ = 1": [-28, -23, -17, 2, 5, 17, 53, 53, 64, 64, 82, 97, 97, 104, 109, 124, 137, 182, 182, 186, 189, 202, 218, 219, 220, 223, 234, 255, 264, 276, 307, 314, 322, 324, 333, 347]}, "(0, 0, ζ)": {"ζ = 0": [-28, -18, -9, -9, 0, 0, 0, 20, 28, 63, 66, 81, 100, 109, 125, 150, 165, 179, 183, 186, 189, 203, 217, 219, 222, 227, 245, 269, 271, 300, 305, 312, 312, 325, 325, 329], "ζ = 1/4*": [-22, -15, -14, -3, 13, 14, 28, 28, 43, 48, 75, 78, 101, 103, 115, 148, 167, 177, 180, 189, 190, 202, 219, 220, 222, 227, 248, 264, 276, 296, 307, 310, 314, 323, 327, 330], "ζ = 1/2": [-20, -16, -13, 5, 9, 24, 33, 34, 54, 58, 75, 84, 88, 102, 102, 147, 168, 176, 178, 189, 193, 200, 220, 222, 222, 226, 255, 256, 285, 287, 309, 309, 315, 324, 327, 331]}}, "density_of_states": {"bin_width_cm-1": 20, "percent_of_modes": [5, 1, 2, 6, 7, 5, 3, 4, 4, 8, 9, 8, 8, 2, 3, 9, 5, 1, 0], "percent_imaginary": 10.7}, "mean_frequency_cm-1": null, "zero_point_energy_meV_per_atom": null, "vibrational_entropy_J_per_K_mol_atoms": null, "isochoric_heat_capacity_J_per_K_mol_atoms": null}, "structure": {"cell": {"a": 15.655, "b": 3.93, "c": 8.898, "beta": 104.52}, "sites": [["Ag", "2a", 0, 0, 0], ["Ag", "4i", 0.332, 0, 0.706], ["Y", "4i", 0.3379, 0, 0.1757], ["Sc", "2c", 0, 0, 0.5], ["S", "4i", 0.1584, 0, 0.0422], ["S", "4i", 0.1689, 0, 0.6191], ["S", "4i", 0.4871, 0, 0.6903]], "relaxed_in": "r²SCAN", "starting_structure": "a calculated one from the Alexandria database"}, "ground_state": {"method": "r²SCAN", "program": "our DFT code", "energy_above_hull_meV_per_atom": 38, "magnetic_order": "none"}, "notes_on_the_results": {"notes": ["There are imaginary modes at 6 of the 6 wavevectors that were calculated. The lowest calculated mode is 34i cm⁻¹ at Γ. It has 62% of its kinetic energy on Ag, 22% on S and 14% on Y, and moves the atoms mostly along c. Ag moves furthest. So the crystal would distort at 0 K, unless zero-point motion prevents it. Heat can make such a structure stable, which harmonic phonons can't show.", "The sums over the modes don't count as values, since they need every mode to be real. With every imaginary mode, which is 10.7% of all, taken as a real one of the same size, the sums over the zone give a mean frequency of 168 cm⁻¹, a zero-point energy of 31.2 meV per atom, and at 298 K an entropy of 40.2 and a heat capacity of 23.2 J/(K·mol of atoms).", "The remaining notes are on the crystal's structure and ground state.", "The crystal's relaxation moved far from the starting structure."]}, "run_times": {"this_property": ["Our DFT code, r²SCAN single point, 109 runs: from 11 s (12 atoms, 112 k-points) to 32 s (24 atoms, 56 k-points) on 16 vCPUs (AMD EPYC), summing to 39 min.", "Our DFT code, r²SCAN DFPT permittivity and Born charges with their ground state (12 atoms, 60 k-points, further k-points of its own for the field's response): 24 s on 16 vCPUs (AMD EPYC).", "phonopy, phonon spectrum and thermal properties from given force constants (12 atoms): 5 s on 4 vCPUs (AMD EPYC).", "phonopy, phonon density of states from given force constants (12 atoms): 3 s on 4 vCPUs (AMD EPYC).", "phonopy, phonon dispersion from given force constants (12 atoms): 2 s on 4 vCPUs (AMD EPYC).", "Together these used 11 vCPU-hours."]}}